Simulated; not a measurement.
{"formula": "Ba3Si2B6O16", "space_group": "P-1", "property": "surface energy and band edges", "of": {"face": "(0 1 1)", "termination": "O, with BO2 at 0.69 Å beneath it as cut"}, "method": {"name": "r²SCAN on a slab, with HSE06 for the band edges that are marked so", "program": "dft", "known_error": "In our tests on ten faces, ionisation energies were on average 0.4 eV off in HSE06 and 0.8 in r²SCAN, and up to 1.1 and 1.7 too low (MgO), and seven faces' affinities 0.3 and 0.4 eV off on average, and up to 0.9 and 1.2; the surface energy is untested."}, "notes": ["The cut parts groups that share a corner in the crystal, and leaves the bridging O on only one of them. Such a face may bond again in a way that wasn't found, and lie much lower.", "The band edges are the crystal's own, and leave out the face's states in the gap.", "The cut breaks 12.0 Ba–O (2.75 to 3.01 Å) and 4.0 B–O (1.47 Å) bonds per nm², for the two new faces together.", "The slab is bare and stoichiometric. A learned potential (PET-OMat) chose its cut and starting positions, from which r²SCAN relaxed it, with its middle held. A reconstruction may have been missed.", "The remaining notes are on the crystal's structure and ground state.", "The gap in r²SCAN is typically 20 to 30% too narrow, by our tests."], "caution": "Some of these results are doubtful; see the notes after them.", "values": {"surface_energy_J_per_m2": 0.65, "ionisation_energy_eV": 6.9, "electron_affinity_eV": 0.65, "ionisation_energy_hse06_eV": 7.75, "electron_affinity_hse06_eV": 0.38, "gap_at_face_eV": 5.65, "filled_surface_states_above_valence_top_eV": 0.33, "empty_surface_states_below_conduction_bottom_eV": 0.27, "tensile_surface_stress_averaged_over_directions_N_per_m": 0.5, "outer_atoms_move_out_from_slab_middle_A": {"O": -0.19}}, "structure": {"cell": {"a": 5.032, "b": 7.572, "c": 8.547, "alpha": 77.17, "beta": 77.73, "gamma": 87.36}, "sites": [["Ba", "1a", 0, 0, 0], ["Ba", "2i", 0.1211, 0.5798, 0.7341], ["Si", "2i", 0.2589, 0.1738, 0.5595], ["B", "2i", 0.3167, 0.7597, 0.296], ["B", "2i", 0.469, 0.3047, 0.9755], ["B", "2i", 0.4787, 0.0916, 0.253], ["O", "2i", 0.0287, 0.7267, 0.3888], ["O", "2i", 0.2003, 0.3242, 0.9943], ["O", "2i", 0.2786, 0.972, 0.6724], ["O", "2i", 0.2847, 0.1783, 0.3665], ["O", "2i", 0.3551, 0.6391, 0.1784], ["O", "2i", 0.3655, 0.9451, 0.2048], ["O", "2i", 0.4041, 0.7715, 0.8954], ["O", "2i", 0.4987, 0.7057, 0.4147]], "relaxed_in": "r²SCAN", "starting_structure": "a measured one from the Crystallography Open Database", "slab": {"atoms": 81, "thickness_A": 18.5, "surface_cell": {"a": 5.03, "b": 10.08, "gamma": 98.4}}}, "ground_state": {"method": "r²SCAN", "program": "dft", "energy_above_hull_meV_per_atom": 0, "magnetic_order": "none"}, "notes_on_the_results": {"notes": ["The lowest of the face's empty states lies only 0.91 eV under the vacuum level, and so may reach well outside the face.", "The gap is wider than any in our tests, so the band edges may be off by more than in those.", "The surface stress isn't converged with thickness: a thinner slab gives 0.3 N/m.", "Another cut of this face gives 0.72 J/m²."]}, "run_times": {"this_property": ["The learned potential PET-OMat, first guess at the structure, which DFT may not use (27 atoms): 15 s on 4 vCPUs (AMD EPYC).", "The learned potential PET-OMat, screening and relaxations of candidate slabs, 4 runs: from 4.0 min (at most 128 atoms, 1 face) to 17 min (at most 128 atoms, 13 faces) on 16 vCPUs, summing to 34 min.", "r²SCAN relaxation in a fixed cell, 8 runs (cell with vacuum): from 25 s (54 atoms, 8 k-points, 6 steps) to 2.1 min (162 atoms, 4 k-points, 8 steps) on 16 vCPUs (AMD EPYC), summing to 8.4 min.", "r²SCAN single point, 15 runs: from 8 s (27 atoms, 48 k-points) to 71 s (162 atoms, 6 k-points, cell with vacuum) on 16 vCPUs (AMD EPYC), summing to 7.2 min.", "r²SCAN single point (27 atoms, 32 k-points): 18 s on 4 vCPUs (AMD EPYC).", "r²SCAN single point with band energies, 4 runs (cell with vacuum): from 64 s (81 atoms, 12 k-points, bands at 29 k-points) to 3.2 min (162 atoms, 6 k-points, bands at 17 k-points) on 16 vCPUs (AMD EPYC), summing to 8.3 min.", "r²SCAN single point with band energies (27 atoms, 24 k-points, bands at 1 k-point): 14 s on 4 vCPUs (AMD EPYC).", "HSE06 single point with band energies (27 atoms, 24 k-points, bands at 3 k-points): 26 s on 16 vCPUs (AMD EPYC).", "HSE06 single point, 2 runs (54 atoms, 6 k-points, cell with vacuum): 16 to 18 min each on 16 vCPUs (AMD EPYC).", "HSE06 single point, 2 runs (108 atoms, 4 k-points, cell with vacuum): 96 min to 1.8 h each on 32 vCPUs (AMD EPYC).", "Together these used 132 vCPU-hours.", "These runs were for 4 cuts of its faces together."]}}